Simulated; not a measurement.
{"material": "amorphous La₆₁Al₃₉ oxynitride with 15% N", "nominal_atomic_percent": {"Al": 16.28, "La": 25.47, "N": 8.74, "O": 49.51}, "how_its_cells_were_made": "The learned potential PET-MAD-S 1.6 cooled 6 melts of about 103 atoms (starting temperature 3700 to 4100 K) at 81 to 90 K/ps, with its pressure corrected to DFT's, to 45% of their starting temperature, and then to 300 K in a few ps. VASP, in r²SCAN+rVV10 without spin, then relaxed each glass's atoms and volume at 0 K. Springs kept the hot anions from pairing. So fast a quench leaves more disorder than a real glass has, and the composition may really crystallise or unmix.", "cell": "Number 3 of 6. One cell's values scatter about the glass's.", "atoms_in_the_cell": {"Al": 16, "La": 27, "N": 9, "O": 51}, "structure": {"method": "A learned potential's quench, last relaxed in r²SCAN+rVV10 by our DFT code.", "cubic_cell_side_angstrom": 11.641, "positions_angstrom": {"Al": [[3.4, 5.77, 4.85], [7.94, 8.5, 2.43], [8.97, 5.31, 6.31], [6.83, 6.93, 0.15], [1.47, 2.47, 8.92], [2.14, 8.81, 4.78], [10.29, 4.19, 3.65], [9.87, 10.64, 0.75], [2.37, 11.33, 3.79], [10.86, 8.8, 3.03], [9.17, 2.27, 10.95], [6.5, 4.13, 11.07], [8.92, 2.47, 7.98], [1.13, 6.53, 2.59], [0.98, 10.11, 6.75], [11.22, 2.98, 6.26]], "La": [[0.9, 7.99, 9.68], [3.43, 5.01, 0.01], [5.52, 2.02, 9.0], [4.19, 8.13, 2.29], [4.62, 8.35, 10.2], [9.87, 5.78, 0.89], [9.36, 9.13, 5.91], [8.31, 1.91, 2.19], [4.46, 1.8, 1.65], [6.68, 10.74, 11.61], [7.23, 2.3, 5.65], [2.84, 11.39, 9.72], [1.42, 3.05, 3.46], [6.57, 4.99, 3.07], [6.25, 5.22, 7.86], [2.81, 5.06, 8.23], [6.08, 11.06, 4.03], [3.69, 1.85, 5.95], [10.82, 4.64, 9.32], [5.76, 7.71, 5.59], [10.84, 0.41, 4.44], [0.16, 6.59, 5.99], [8.53, 7.64, 9.11], [10.58, 11.36, 9.08], [6.65, 10.76, 7.7], [1.37, 10.38, 1.0], [0.7, 2.36, 0.2]], "N": [[1.59, 3.81, 10.2], [9.59, 7.02, 6.86], [5.24, 11.17, 9.6], [8.52, 4.25, 7.8], [10.48, 4.5, 5.44], [5.16, 4.24, 9.78], [9.32, 0.66, 0.23], [5.62, 0.57, 6.05], [10.24, 3.69, 11.57]], "O": [[5.11, 6.79, 0.39], [7.12, 9.62, 5.73], [2.59, 3.26, 1.48], [2.29, 9.69, 3.06], [2.44, 6.52, 1.48], [1.62, 8.48, 6.52], [10.63, 2.5, 3.24], [2.42, 9.3, 10.82], [3.03, 1.9, 8.28], [10.83, 10.41, 2.27], [4.73, 6.19, 3.79], [4.0, 6.16, 6.46], [8.84, 4.45, 2.72], [10.49, 6.76, 10.38], [1.93, 10.85, 5.43], [6.3, 2.76, 3.56], [0.77, 6.15, 8.15], [0.8, 1.1, 9.78], [0.74, 1.96, 5.39], [4.85, 9.61, 0.67], [9.9, 2.09, 9.35], [8.47, 9.65, 1.21], [8.85, 9.78, 8.37], [2.81, 4.13, 4.97], [6.36, 0.5, 1.79], [10.98, 10.75, 6.57], [7.01, 8.35, 10.78], [0.55, 3.33, 7.69], [7.75, 6.92, 1.64], [11.57, 7.65, 1.94], [11.05, 10.07, 11.14], [2.68, 0.57, 0.28], [3.8, 0.7, 3.69], [2.98, 6.71, 9.8], [0.05, 5.09, 2.84], [3.97, 8.84, 4.79], [5.64, 3.92, 0.99], [9.83, 1.92, 6.54], [7.41, 2.62, 10.87], [6.24, 7.67, 8.07], [7.38, 5.44, 5.43], [0.1, 8.8, 4.54], [9.25, 8.38, 3.58], [6.39, 8.75, 3.19], [2.02, 6.87, 4.19], [1.18, 0.63, 2.9], [1.07, 10.21, 8.51], [7.59, 1.33, 8.01], [8.36, 0.6, 4.11], [7.57, 5.57, 10.96], [5.34, 3.28, 6.92]]}}, "density": {"method": "The volume that VASP's r²SCAN+rVV10 gave after the learned potential's quench.", "known_error": "It was 4% from the measured density (root mean square) in 45 oxide glasses and dense films.", "g_per_cm3": 5.39}, "thermal_conductivity": {"method": "Calculated by the harmonic theory of Allen and Feldman, in r²SCAN+rVV10 without spin, by our plane-wave PAW DFT code. That relaxed the cell's atoms again at its volume, to 0.003 eV/Å, and found its force constants by perturbation theory, at 500 eV and Γ. They were interpolated to 4×4×4 wavevectors, with the long-ranged forces of the Born charges. A mode's diffusivity sums its couplings to the others by the heat flux, and we gave that sum's delta function a Gaussian's standard deviation of 0.96 meV, which is four spacings of the lower half of the modes. The modes have Bose–Einstein statistics, and the structure is frozen at every temperature. Anharmonicity, the long free paths of sound waves, any electrons' heat and a film's interfaces are left out.", "known_error": "It usually reads low, and it failed its check on films. For about 55 bulk oxide glasses at room temperature, it gave a median 0.8 of the measured value, and 0.65 to 1.1 for eight in ten. About a quarter of those were measured as diffusivities, which we multiplied by our own heat capacities. For 19 oxide and nitride films the median was 0.8 too, but that range was 0.5 to 1.6, and it predicted the changes between one laboratory's films no better than assuming none. In–Zn and In–Ga–Zn oxides read 0.45 to 0.75, and no oxide of Hf or Zr could be checked. Other temperatures are nearly unchecked, and the cold values can be much lower still, as Si₃N₄'s was at 100 K.", "at_300_k_w_per_m_k": 0.746, "along_x_y_and_z_at_300_k_w_per_m_k": [0.72, 0.784, 0.736], "by_temperature_w_per_m_k": {"100 K": 0.385, "150 K": 0.532, "200 K": 0.632, "250 K": 0.7, "300 K": 0.746, "400 K": 0.802, "500 K": 0.833, "600 K": 0.851}}, "dielectric_response": {"method": "Perturbation theory in r²SCAN+rVV10 by our DFT code, on a shifted 2×2×2 mesh, with the ions' part from the harmonic modes at Γ. One soft mode can dominate that part in a cell.", "known_error": "These weren't themselves checked against measurements. In 356 oxide cells both constants were a median 2% above those of a method in VASP, whose static constant erred by about 25% against measured oxides. That one was 1.6 to 1.8 times too high for five of nine films with much La or Zr, and only 0.4 to 0.6 of the four highest measured constants, those of Nb₂O₅, SrTa₂O₆, LaLuO₃ and a bismuth borate.", "electronic_dielectric_constant": 4.21, "static_dielectric_constant": 23.3, "mean_born_charges_e": {"Al": 2.61, "La": 3.97, "N": -2.98, "O": -2.4}}, "run_times": ["r²SCAN+rVV10 relaxation, perturbation theory with a field and Allen–Feldman sums in our DFT code (103 atoms): 480 s on 16 vCPUs (AMD EPYC)."]}